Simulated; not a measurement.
{"formula": "NiMoO4", "space_group": "P2/c", "property": "Bader charges", "method": {"name": "r²SCAN+U (U = 2.4 eV on Ni and 2.7 eV on Mo), with Bader's analysis of the density", "program": "our DFT code", "known_error": "In our tests on over 100 crystals, our DFT code's and VASP's mean charges of an element differed by 0.01 e in the median, and by about 0.3 e at most, in perchlorates, where our DFT code's match a calculation with all the electrons."}, "notes": ["Sites are numbered by element in the order of the structure's list, and are given only where an element's atoms differ by 0.05 e or more.", "A Bader charge is not an oxidation state: in a salt it's usually smaller, and in an alloy it also counts how the atoms share the space.", "Our own script averages the atoms' charges, and gives any maximum of the density on a bond between two like atoms of a non-metal or metalloid to those atoms.", "The remaining notes are on the crystal's structure and ground state.", "In our tests on oxides of divalent Mn or Ni, the gap in r²SCAN with a U was mostly too narrow, by up to 1.8 eV.", "r²SCAN+U can choose the wrong magnetic order, or give one to a crystal that really has none."], "values": {"mean_charges_e": {"Ni": 1.43, "Mo": 2.9, "O": -1.08}, "charges_of_unlike_sites_e": {"O1": -1.05, "O2": -1.11}, "mean_basin_volumes_Å3": {"Ni": 8.6, "Mo": 8.6, "O": 11.6}}, "structure": {"cell": {"a": 4.603, "b": 5.687, "c": 4.871, "beta": 90.78}, "sites": [["Ni", "2e", 0, 0.161, 0.25], ["Mo", "2f", 0.5, 0.6862, 0.25], ["O", "4g", 0.2425, 0.1219, 0.9055], ["O", "4g", 0.2798, 0.3922, 0.4341]], "relaxed_in": "r²SCAN+U (U = 2.4 eV on Ni and 2.7 eV on Mo)", "starting_structure": "a calculated one from the Materials Project"}, "ground_state": {"method": "r²SCAN+U", "program": "our DFT code", "energy_above_hull_meV_per_atom": 0, "magnetic_order": "antiferromagnetic"}, "run_times": {"this_property": ["Our DFT code, r²SCAN+U single point with Bader charges (24 atoms, 150 k-points, spin-polarised): 50 s on 16 vCPUs (AMD EPYC)."]}}